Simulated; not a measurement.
{"formula": "ZrP2O7", "space_group": "Pnnm", "property": "point defect", "of": {"defect": "interstitial O"}, "method": {"name": "r²SCAN supercell at one k-point, searched from several starting structures in PBEsol, corrected for its size, and set against HSE06's band edges", "program": "VASP 6.6.1, with our DFT code for the band edges and the permittivity, and pydefect 0.10.1 for the correction"}, "notes": ["Charges from +2 to −2 were calculated, in a supercell of 80 atoms whose images lie 10.9 Å apart. There, at one mean-value k-point, away from Γ, VASP relaxed 16 defect structures with PBEsol, and then, with r²SCAN, the best at each charge that the defect held. A relaxation stops, often at its first step in the second functional, once it is predicted to gain under 4 meV more in the first or 8 meV in the second, and that gain is counted. One that runs out of steps may have up to 50 meV left. The size correction (after Kumagai and Oba) uses a static permittivity of 7.8 to 8.3 by axis.", "Each charge's spin was chosen at a k-point that splits degenerate levels, and in PBEsol unless another came close there, so a higher one may be the true one. Only its likeliest places were calculated, so a lower one may have been missed. Only the nearest neighbours are listed, so longer bonds may be left out.", "The remaining notes are on the crystal's structure and ground state.", "A real form can lie above another if it is made at high pressure or temperature. DFT can also misrank two forms, as r²SCAN puts rutile above anatase, and hcp Co above bcc.", "The gap in r²SCAN is typically 20 to 30% too narrow, by our tests."], "caution": "Some of these results are doubtful; see the notes after them.", "values": {"stable_charges": null, "transition_levels": null, "formation_energy_with_fermi_level_at_valence_band_top_eV": null, "formation_energy_with_fermi_level_in_mid_gap_eV": null}, "structure": {"cell": {"a": 6.797, "b": 8.482, "c": 5.442}, "sites": [["Zr", "2a", 0, 0, 0], ["P", "4g", 0.1889, 0.3932, 0], ["O", "2c", 0, 0.5, 0], ["O", "4g", 0.1189, 0.2242, 0], ["O", "8h", 0.198, 0.933, 0.2691]], "relaxed_in": "r²SCAN", "starting_structure": "a measured one from the Crystallography Open Database"}, "ground_state": {"method": "r²SCAN", "program": "our DFT code", "energy_above_hull_meV_per_atom": 19, "magnetic_order": "none"}, "notes_on_the_results": {"notes": ["The perfect crystal gains by a distortion that a defect or a carrier set off in another calculation, so it is probably unstable at 0 K, and these numbers are for the undistorted form.", "The band edges are HSE06's, by our DFT code, 6.1 eV apart. Aligned by the mean electrostatic potential, HSE06's valence-band top lies 0.82 eV below r²SCAN's, and its conduction-band bottom 0.35 eV above r²SCAN's, whose gap is 4.90 eV with the supercell's settings. Unless it is said below, a deep level stays put while those edges move, so its depth changes by that edge's shift.", "The defect's levels aren't settled, since at a charge of −2 a run didn't finish or didn't settle.", "The study goes on without counting those runs of the defect, so none of the numbers below is settled. As the Fermi level rises through the gap, the defect's charge goes from +1 to 0, then −2. (+1/0) lies 0.96 eV above the valence-band top and 5.11 eV below the conduction-band bottom. (0/−2) lies 2.87 eV above the valence-band top and 3.20 eV below the conduction-band bottom. It takes more than one electron at once (negative U), and there the charge −1 lies 0.16 eV higher.", "At a charge of −2, it has 1 P at 1.54 Å and 1 Zr at 2.23 Å, and 2 O atoms have moved 0.7 to 0.8 Å away from it. At a charge of 0, it has 1 O at 1.49 Å and 1 P at 1.60 Å, and 3 O atoms have moved 0.5 to 0.7 Å away from it. At a charge of +1, with one unpaired electron and 67% of the atoms' spin on one O, it has 1 O at 1.35 Å.", "Formation energy, not settled: 2.45 eV with the Fermi level in mid-gap (1.82 eV at the valence-band top and −3.62 eV at the conduction-band bottom), under the conditions of growth that favour the defect most, with a chemical potential, counted from the element at 0 K, of −1.10 eV for O, in equilibrium with O₂ gas at 1000 K and 1 bar. Under the conditions that favour it least, it costs 2.23 eV more. Where the energy is below zero, the defect would form until it had moved the Fermi level.", "At a charge of 0 the defect can capture an electron from the conduction-band bottom, which frees 3.04 eV. Its luminescence isn't settled, since its levels aren't, so these numbers are only for information. The atoms then rearrange, by 15.2 amu^½ Å in mass-weighted distance, and give 3.34 eV to phonons, which is more than that, so it gives off no light. Of that relaxation, 0.30 eV is the correction for the cell's size, mostly for the ions' polarisation beyond it. The motion and its forces are only those within the cell. An atom moves by 1.5 Å or more, so that distance is too long if a like site lies nearer. By the forces that set off that motion, the phonons' mean energy is 34 meV, and so the Huang–Rhys factor is 99. The two states' parabolas cross 0.01 eV up, which is the classical barrier to capture without light. Any error in HSE06's gap passes into these energies. This capture is at the level (0/−1), 3.03 eV above the valence-band top and 3.04 eV below the conduction-band bottom. That isn't among the levels above, since the state at a charge of −1 misses being stable by 0.16 eV where it comes nearest. In that state, with one unpaired electron and 80% of the atoms' spin on two O, it has 1 P at 1.54 Å and 1 Zr at 2.17 Å, and one O atom has moved 0.9 Å away from it.", "At a charge of −2 at least one starting structure didn't settle, or rearranged the whole cell, and is left out.", "The remaining notes are on the crystal's structure and ground state.", "Its volume ends 6% larger than in the measured structure from which it began, which is beyond the usual error.", "The crystal lies 19 meV per atom above another structure of this formula, one built by analogy with a form of HfP₂O₇, in space group P2_1/c."], "on_the_method": {"known_error": "This sort of defect wasn't checked systematically, but donors' levels deeper than 0.1 eV were 0.4 eV from measured ones on average, and anion vacancies' 0.6 eV; formation energies were 0.5 eV off for Schottky and Frenkel pairs, nearly all in halides, and a like calculation of neutral oxygen vacancies was 0.8 eV off."}}, "run_times": {"this_property": ["Our DFT code, r²SCAN single point (20 atoms, 36 k-points): 9 s on 4 vCPUs (Intel Xeon).", "Our DFT code, HSE06 single point with band energies (20 atoms, 24 k-points, bands at 3 k-points): 65 s on 16 vCPUs (Intel Xeon).", "Our DFT code, r²SCAN single point with band energies (20 atoms, 90 k-points, bands at 4 k-points): 20 s on 4 vCPUs (Intel Xeon).", "Our DFT code, r²SCAN DFPT Γ-point phonons, permittivity and Born charges with their ground state (20 atoms, 36 k-points, further k-points of its own for the field's response): 35 s on 16 vCPUs (AMD EPYC).", "pydefect, finite-size charge corrections, 16 runs: 2 to 3 s each on 4 vCPUs (AMD EPYC), summing to 40 s.", "Its runs, timed or not, include those on the perfect crystal, and any on an element, but not those behind its hull of competing phases."]}}